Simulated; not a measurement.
{"formula": "CsReH2Cl8", "space_group": "P-1", "property": "magnetic ground state among collinear orders", "method": {"name": "r²SCAN+rVV10", "program": "dft", "known_error": "On insulators without a U in our tests, it told rightly whether a magnet has a net moment or is an antiferromagnet in 124 of 135, missed measured ordered moments by 0.4 μB on average, and gave an order to 9 of 22 that really have none. Its competing phases and elements may have used any of our builds. Put on one zero, their energies agreed within 0.13 meV per atom in nine of ten, but about one magnetic run in fifty ended in another state."}, "notes": ["The moments are spins alone, and a site's is that within a sphere whose radius is about 0.4 of its atom's shortest bond. That holds only a third to three quarters of a 4d or 5d ion's spin.", "A label such as Cl3 counts that element's sites, in the structure's order.", "The values with spin–orbit coupling rest on a further run, with no atom moved and the spins started along c. All the others leave it out.", "Without a U, the gap in r²SCAN+rVV10 of a compound with moments on an open d shell can be several times too narrow.", "The magnetic orders were compared without spin–orbit coupling, which is strong on Re, and can change which is lowest."], "caution": "Some of these results are doubtful; see the notes after them.", "values": {"magnetic_order": "antiferromagnetic", "kind_of_order_is_decided_in_this_method": true, "net_moment_μB_per_formula_unit": 0.0, "site_moments_μB": {"Re": [1.18, -1.18], "Cl3": [0.05, -0.05]}, "with_spin_orbit": {"sizes_of_spin_moments_μB": {"Re": 1.14}}, "without_it_on_the_same_k_points": {"sizes_of_spin_moments_μB": {"Re": 1.18}}, "list_of_orders": [{"order": "the ground state's order (spins opposed in none of the Re–Re pairs at 6.12 Å, all at 6.33 Å and none at 7.90 Å)", "energy_meV_per_magnetic_atom": -1.2}, {"order": "spins opposed in none of the Re–Re pairs at 6.12 Å, all at 6.33 Å and all at 7.90 Å", "energy_meV_per_magnetic_atom": -1.1}, {"order": "parallel spins", "energy_meV_per_magnetic_atom": 0}, {"order": "spins opposed in none of the Re–Re pairs at 6.12 Å, none at 6.33 Å and all at 7.90 Å", "energy_meV_per_magnetic_atom": 0.1}, {"order": "spins opposed in all of the Re–Re pairs at 6.12 Å, all at 6.33 Å and all at 7.90 Å", "energy_meV_per_magnetic_atom": 14.7}]}, "structure": {"cell": {"a": 6.333, "b": 6.121, "c": 8.782, "alpha": 91.26, "beta": 60.44, "gamma": 81.6}, "sites": [["Cs", "1a", 0, 0, 0], ["Re", "1b", 0, 0, 0.5], ["H", "2i", 0.5359, 0.6173, 0.2811], ["Cl", "2i", 0.0044, 0.3053, 0.6543], ["Cl", "2i", 0.3025, 0.1046, 0.2431], ["Cl", "2i", 0.304, 0.7867, 0.5431], ["Cl", "2i", 0.3346, 0.4475, 0.8882]], "relaxed_in": "r²SCAN+rVV10", "starting_structure": "a calculated one from the Alexandria database"}, "ground_state": {"method": "r²SCAN+rVV10", "program": "dft", "energy_above_hull_meV_per_atom": 7}, "notes_on_the_results": {"notes": ["By their coarse meshes of k-points, the list's energies can be several meV off.", "The crystal's relaxation moved far from the starting structure.", "The crystal's strongest bonds, judged by their lengths, formed layers before its relaxation, and now form a three-dimensional network.", "Spins are parallel out to 6.12 Å, and opposed in all of the Re–Re pairs at 6.33 Å and in none at 7.90 Å. The spins form alternating (101) layers, 6.1 Å apart. With its spins parallel, the net moment is 2.00 μB per formula unit, which counts the spin outside the spheres too.", "This is the lowest state found from 14 collinear starts. The list's distances and energies, per Re, are from rougher runs with fewer k-points, on the structure relaxed from parallel spins. With the full k-points, and relaxed only where that promised a gain, this state lies 1.2 meV per Re below parallel spins. Relaxing this order promised next to no gain, so its structure is the one to which the parallel start relaxed. The list leaves out further states, from +6.3 up."]}}